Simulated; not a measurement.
{"formula": "Ca2LaMg2", "space_group": "Cmcm", "property": "orbital make-up of the electronic states", "method": {"name": "r²SCAN, with Löwdin's projections of the states", "program": "our DFT code", "known_error": "In our tests on 61 crystals, our DFT code and VASP agreed within 0.05 eV on a centre and 1 point on a share nine times in ten, but another choice of orbitals often changes a share by 10 to 60% of itself, and typically moves a centre by 0.1 eV, or by 0.3 for an early metal's d and 0.7 for a metal's p."}, "notes": ["Our DFT code projects the states on free atoms' orbitals, made orthogonal by Löwdin's method, and our own script averages over energy, so counts and shares are approximate.", "A shell's centre is the mean energy of the middle 80% of its filled states, over all its element's atoms, and its marks are the means around their 10% and 90% points. Its count includes its share of the bonds, so a formally empty shell has one too.", "Energies are from the Fermi level, and states are counted down to −12 eV, or −17 for La 5d. A shell may have gaps between its marks, so its centre is a mean and needn't be a level. Weight in a distant band can pull a mark far out, and the centre too.", "Densities of states are of both spins, and are converged to about 5%, except beside narrow peaks and in dips. Those at the Fermi level are averaged over about 0.1 eV, so beside a steep edge they take in its tail.", "The rest of the states lies in shells that aren't named, such as most elements' outer s, or in no orbital, as between the atoms. Most metals' empty p shells aren't projected on, so their neighbours' counts and shares take in part of that weight.", "The empty d shell of Ca is projected on for the shares, and not for the counts.", "The d shells of Ca and La are wide enough to take in part of the neighbours' states, so their weight in the filled states and at the Fermi level can be too high.", "The f shell of La is empty in the free atom, so its count is mixed in from other states, and its weight in the filled states and at the Fermi level depends much on the projection.", "The remaining notes are on the crystal's structure and ground state.", "r²SCAN can give a metal moments that are too large, or that the real one lacks, and can choose the wrong order."], "caution": "The crystal's structure or ground state is in some doubt; see the notes after the results.", "values": {"filled_shells": {"La 5d": {"electrons_per_atom": 2.9, "centre_eV": -0.99, "lower_mark_eV": -2.5, "upper_mark_eV": -0.2}, "La 4f": {"electrons_per_atom": 0.1, "centre_eV": -0.53, "lower_mark_eV": -1.6, "upper_mark_eV": -0.1}}, "states_at_the_fermi_level_per_eV_per_atom": 0.78, "mean_states_per_eV_per_atom_in_ranges_from_the_fermi_level": {"−1.5 to 0 eV": 0.76, "−0.3 to 0 eV": 0.84, "0 to 0.3 eV": 1.07, "0 to 1.5 eV": 1.0}, "shares_at_the_fermi_level_percent": {"La 5d": 34, "Ca 3d": 32, "La 4f": 3, "the rest": 31}, "states_at_the_fermi_level_per_eV_per_atom_of_its_element": {"Ca 3d": 0.63, "La 5d": 1.31, "La 4f": 0.12}}, "structure": {"cell": {"a": 3.914, "b": 29.838, "c": 5.766}, "sites": [["Ca", "4c", 0, 0.0446, 0.25], ["Ca", "4c", 0, 0.2315, 0.25], ["La", "4c", 0, 0.8535, 0.25], ["Mg", "4c", 0, 0.4478, 0.25], ["Mg", "4c", 0, 0.6363, 0.25]], "relaxed_in": "r²SCAN", "starting_structure": "a calculated one from the Alexandria database"}, "ground_state": {"method": "r²SCAN", "program": "our DFT code", "energy_above_hull_meV_per_atom": 54, "magnetic_order": "ferromagnetic", "kind_of_order_is_decided_in_this_method": false}, "notes_on_the_results": {"notes": ["Within 1.5 eV of the Fermi level the density of states, per eV and atom and averaged over about 0.1 eV, is highest (2.57) at the upper end of that range. Within 1.5 eV of the Fermi level it is lowest (0.39) at −1.35 eV.", "The remaining notes are on the crystal's structure and ground state.", "The magnetic order is undecided, since a rougher run with opposed spins, which are slight within the atomic spheres, ended near or below parallel spins and wasn't followed up."]}, "run_times": {"this_property": ["Our DFT code, r²SCAN single point with density of states, 2 runs (10 atoms, 486 k-points, 3,468-point k-mesh for the density of states, spin-polarised): 3.2 to 4.7 min each on 16 vCPUs.", "Of these, the runs added for the analysis of the shells (methods run: r²SCAN) used 75 vCPU-minutes.", "Of these, the runs added for the analysis of the Fermi level (methods run: r²SCAN) used 51 vCPU-minutes.", "A calculation may also rest on runs that weren't added for it."]}}